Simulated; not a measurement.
{"property": "adsorption energy", "adsorbate": "H", "adsorbate_name": "hydrogen atom", "adsorbate_formula": "H", "surface": "Mo(110), with half a layer of O in threefold hollows (2×1)", "series": ["Adsorption of single atoms on Mo(110), with half a layer of O in threefold hollows (2×1), changing the element", "Adsorption of H on metals with adsorbed O, changing the metal, with its usual cover of O", "Adsorption of H on the metals, nitrides and oxides that meet in selective deposition, changing the surface"], "definition": "The energy of the slab with one adsorbate, less those of the relaxed clean slab and the free adsorbate, so that a negative one means binding. It has no zero-point, thermal or spin–orbit term.", "method": "Plane-wave PAW DFT, with a dipole correction and Gaussian smearing of 0.2 eV, extrapolated to none. r²SCAN+rVV10 relaxed the slabs at a cutoff of 570 eV with a Γ-centred 3×3 mesh. rev-vdW-DF2, vdW-DF2 and RPBE each relaxed the lowest structure and its references again, with no search of its own (so a looser form may be lower in it) and with the slab scaled to its own lattice, at 510 eV (570 for vdW-DF2). The free adsorbate is in a box, at Γ with 0.01 eV of smearing. The DFT code's cutoffs are the middle of a smooth edge, and its single points have its search for lower electronic states. The slab's runs have no spin, and that with the adsorbate was tested for a magnetic state.", "slab": "The slab was cut from the bulk crystal, with 4 atomic layers. The lowest 2 are held at the bulk's places. Its cell has 64 Mo and 8 O, and one adsorbate on one side, which is 0.89 per nm².", "search": "The learned potential PET-MAD with D3 and another learned potential proposed poses from 128 starts and 8 further moves. DFT took a few steps in 10 trials, and went on to relax 2. The search didn't look for reactions with the surface or for sites beneath it, which may lie lower. Starts were put in contact, so a barrier may lie between the gas and a structure here.", "known_errors": "This sort of face wasn't checked against measurements. On others r²SCAN+rVV10 mostly bound small adsorbates too strongly, with mean errors of 23% for atoms, radicals and CO on bare metals, 31% for other molecules there and 41% on bare conducting compounds. Against the RPA on its own structures, on Cu, Ru, Mo and TiN, r²SCAN+rVV10 bound molecules more strongly by 0.42 eV on average (44%, in 38 cases), and atoms and radicals by 0.45 eV (12%, in 17). rev-vdW-DF2 did so by 21% and 13%. In 70 random cases, two searches that were at least as thorough as this one differed by over 0.05 eV in five (by up to 1.2 eV, or about 50%), and in a sixth only one of them found a minimum with the molecule whole. So a lower structure is missed in a few per cent or more. In 25 cases, 1.3 to 2 times the area moved the energy by 0.02 eV on average (1%), and 0.19 at most. On ten metallic faces two more held layers moved CO's and O's energies by 0.06 eV on average (2%), and by 0.13 at most.", "notes": ["The pattern of O is borrowed from W(110)."], "adsorption_energy_eV": {"r²SCAN+rVV10": -2.8, "rev-vdW-DF2": -2.82, "vdW-DF2": -2.6, "RPBE": -2.55}, "agreement": "The 4 functionals agree on the sign. They span 0.27 eV, or 10% of r²SCAN+rVV10's value.", "the_same_from_half_of_H2_eV": {"r²SCAN+rVV10": -0.47, "rev-vdW-DF2": -0.39, "vdW-DF2": -0.15, "RPBE": -0.26}, "in_r²SCAN+rVV10": {"geometry": {"about": "A bond here is a distance within 0.4 Å of the sum of two covalent radii, or 0.3 Å with H.", "binding": "It is bonded to 3 Mo of the surface, in a hollow with no atom of the next layer beneath it.", "bonds_to_the_surface": {"adsorbate H to surface Mo (which had 1 O among its neighbours)": {"ang": [1.87, 2.08], "bond_index_ICOBI": [0.32, 0.18]}, "adsorbate H to surface Mo (which had 2 O among its neighbours)": {"ang": [2.03], "bond_index_ICOBI": [0.19]}}, "height_of_its_lowest_H_over_the_outermost_O_ang": -0.05, "largest_move_in_the_slab_but_for_H_ang": {"O": 0.05}, "shortest_distance_to_its_periodic_images_ang": 10.89}, "parts_of_the_energy_eV": {"straining_the_slab": 0.04, "joining_the_two_in_those_shapes": -2.84}, "rVV10's_term_within_the_whole_eV": -0.05, "bader_charges_e": {"net_on_the_adsorbate's_atoms": -0.43, "at_its_closest_bonds_before_and_after": {"surface Mo (which had 2 O among its neighbours)": [0.62, 0.74], "surface Mo (which had 1 O among its neighbours)": [0.37, 0.55]}}, "work_function_clean_and_covered_eV": [5.17, 5.22], "d_band_centre_of_the_clean_site_from_the_fermi_level_eV": {"Mo": -0.37}, "moments_muB": {"free_adsorbate": 1.0, "clean_slab": 0.0, "slab_with_the_adsorbate": 0.0, "of_which_on_the_adsorbate_by_hirshfeld": 0.0}, "vibrations": {"about": "Harmonic and unscaled. The slab is fixed. Modes against the surface are rough, and those under 100 cm⁻¹ aren't listed.", "adsorbed_per_cm": [1297, 859, 651], "change_of_zero_point_energy_on_adsorption_eV": 0.17}, "structure": {"about": "In Å, from the slab's nearest atom, with z along the outward normal.", "cell_ang": [[10.891, 0.0, 0.0], [-3.63, 10.268, 0.0], [0.0, 0.0, 25.0]], "adsorbate": ["H -1.22 0.89 1.11"], "nearest_atoms_of_the_slab": ["Mo 0.00 0.00 0.00", "Mo -2.64 -0.09 0.03", "Mo -0.94 2.61 -0.03", "O 1.44 0.85 1.16", "O -4.06 0.87 1.15", "Mo -3.54 2.49 0.03", "O 0.52 3.43 1.16", "O -3.15 -1.73 1.16", "Mo -1.74 1.24 -2.23", "Mo 1.93 2.48 0.03", "Mo -1.71 -2.65 0.04"]}}, "as_the_other_functionals_relaxed_it": {"rev-vdW-DF2": {"lattice_longer_by_percent": 0.1, "bond_from_its_H_to_Mo_ang": 1.88}, "vdW-DF2": {"lattice_longer_by_percent": 2.7, "bond_from_its_H_to_Mo_ang": 1.89}, "RPBE": {"lattice_longer_by_percent": 1.0, "bond_from_its_H_to_Mo_ang": 1.88}}, "orbital_levels_from_the_vacuum_eV": {"about": "An empty level within 1.2 eV of the vacuum is left out.", "r²SCAN+rVV10": {"free_adsorbate": {"highest_filled": -7.98}}}, "runs_below": "They are those on the slab with its adsorbate, and any that ran out of memory. The references' had like inputs, and are left out with their warnings. The first steps were stopped after six on purpose, which the DFT code can call a failure.", "run_times": ["relaxations with a learned potential, and not DFT (73 atoms): 4 s on one shared H100.", "search for poses with the learned potential PET-MAD-S 1.6.0 and D3 (73 atoms): 299 s on 16 vCPUs (AMD EPYC).", "r²SCAN+rVV10 first steps from several poses in the DFT code, 3 runs (73 atoms): 1,049 to 1,452 s each on 8 vCPUs (AMD EPYC).", "r²SCAN+rVV10 relaxation (73 atoms): 406 s on 8 vCPUs (AMD EPYC).", "r²SCAN+rVV10 forces at displaced structures, for vibrations, in the DFT code (73 atoms): 803 s on 8 vCPUs (AMD EPYC).", "r²SCAN+rVV10 single point (73 atoms): 1,701 s on 16 vCPUs (AMD EPYC).", "run in the DFT code that needed more memory: 453 s on 8 vCPUs (AMD EPYC).", "rev-vdW-DF2 relaxation (73 atoms): 232 s on 8 vCPUs (AMD EPYC).", "rev-vdW-DF2 single point (73 atoms): 88 s on 8 vCPUs (AMD EPYC).", "vdW-DF2 relaxation (73 atoms): 237 s on 8 vCPUs (AMD EPYC).", "vdW-DF2 single point (73 atoms): 98 s on 8 vCPUs (AMD EPYC).", "RPBE relaxation (73 atoms): 175 s on 8 vCPUs (AMD EPYC).", "RPBE single point (73 atoms): 78 s on 8 vCPUs (AMD EPYC)."]}